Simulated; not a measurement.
{"formula": "TlP4N7", "space_group": "Pmn2_1", "property": "orbital make-up of the electronic states", "method": {"name": "r²SCAN, with Löwdin's projections of the states", "program": "our DFT code", "known_error": "In our tests on 61 crystals, our DFT code and VASP agreed within 0.05 eV on a centre and 1 point on a share nine times in ten, but another choice of orbitals often changes a share by 10 to 60% of itself, and typically moves a centre by 0.1 eV, or by 0.3 for an early metal's d and 0.7 for a metal's p."}, "notes": ["Our DFT code projects the states on free atoms' orbitals, made orthogonal by Löwdin's method, and our own script averages over energy, so counts and shares are approximate.", "A shell's centre is the mean energy of the middle 80% of its filled states, over all its element's atoms, and its marks are the means around their 10% and 90% points. Its count includes its share of the bonds, so a formally empty shell has one too.", "Energies are from the valence-band top, and states are counted down to −12 eV, or −17 for Tl 6s. A shell may have gaps between its marks, so its centre is a mean and needn't be a level. Weight in a distant band can pull a mark far out, and the centre too.", "The shares of the highest filled and the lowest empty state are means over any states that are degenerate with them. Those within 0.3 eV can differ, since a flatter band nearby can outweigh that state.", "The rest of the states lies in shells that aren't named, such as most elements' outer s, or in no orbital, as between the atoms.", "These states are calculated without spin–orbit coupling, which would split Tl 6p.", "The remaining notes are on the crystal's structure and ground state.", "The gap in r²SCAN is typically 20 to 30% too narrow, by our tests.", "With spin–orbit coupling a gap in r²SCAN is usually too narrow, so it needn't be nearer the real one than the gap without."], "caution": "Some of these results are doubtful; see the notes after them.", "values": {"filled_shells": {"Tl 6s": {"electrons_per_atom": 2.0, "centre_eV": -2.87, "lower_mark_eV": -5.5, "upper_mark_eV": -0.3}, "Tl 6p": {"electrons_per_atom": 0.6, "centre_eV": -3.13, "lower_mark_eV": -5.1, "upper_mark_eV": -1.1}, "P 3p": {"electrons_per_atom": 1.5, "centre_eV": -7.5, "lower_mark_eV": -10.3, "upper_mark_eV": -3.2}, "N 2p": {"electrons_per_atom": 4.3, "centre_eV": -4.18, "lower_mark_eV": -9.1, "upper_mark_eV": -1.2}}, "shares_within_0.3_eV_of_the_valence_band_top_percent": {"N 2p": 70, "Tl 6s": 21, "Tl 6p": 2, "P 3p": 1, "the rest": 6}, "shares_within_0.3_eV_of_the_conduction_band_bottom_percent": {"P 3p": 40, "Tl 6p": 18, "N 2p": 10, "the rest": 33}, "shares_of_the_highest_filled_state_percent": {"N 2p": 70, "Tl 6s": 23, "Tl 6p": 2, "the rest": 5}, "shares_of_the_lowest_empty_state_percent": {"P 3p": 33, "Tl 6p": 30, "N 2p": 6, "the rest": 31}}, "structure": {"cell": {"a": 12.23, "b": 4.989, "c": 4.68}, "sites": [["Tl", "2a", 0, 0.2058, 0], ["P", "4b", 0.1191, 0.6738, 0.4984], ["P", "4b", 0.2474, 0.8217, 0.0249], ["N", "2a", 0, 0.7444, 0.6096], ["N", "4b", 0.1346, 0.7526, 0.17], ["N", "4b", 0.1514, 0.3702, 0.5687], ["N", "4b", 0.2136, 0.8795, 0.6729]], "relaxed_in": "r²SCAN", "starting_structure": "a calculated one from the Alexandria database"}, "ground_state": {"method": "r²SCAN", "program": "our DFT code", "energy_above_hull_meV_per_atom": 7, "magnetic_order": "none"}, "notes_on_the_results": {"notes": ["What a shell has below the lowest energy that is counted, as in the 2s bands of N, O and F, is left out, so its count can be short. That limit may run through a band here, so the marks and centres of P 3p may depend on it.", "The remaining notes are on the crystal's structure and ground state.", "The crystal lies 7 meV per atom above another structure of this formula, one built by analogy with a form of KP₄N₇, in space group Pnma."]}, "run_times": {"this_property": ["Our DFT code, r²SCAN single point with density of states (24 atoms, 90 k-points, 660-point k-mesh for the density of states): 72 s on 16 vCPUs (Intel Xeon)."]}}